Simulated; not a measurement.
{"formula": "SiSe2", "space_group": "Ibam", "property": "point defect", "of": {"defect": "N on Se's site"}, "method": {"name": "r²SCAN+rVV10 supercell at one k-point, searched from several starting structures in PBEsol, corrected for its size, and set against HSE06's band edges, with the energies of the states that are stable or nearly so from a larger supercell of 96 atoms", "program": "VASP 6.6.1, with our DFT code for the band edges and the permittivity, and pydefect 0.10.1 for the correction", "known_error": "Twenty-four acceptors' levels were 0.26 eV from measured ones on average, and mostly too deep, and localised holes were up to 0.8 eV too deep; formation energies were 0.5 eV off for Schottky and Frenkel pairs, nearly all in halides, and a like calculation of neutral oxygen vacancies was 0.8 eV off; those tests had no larger supercell, with which 21 acceptors' error fell from 0.22 to 0.16 eV."}, "notes": ["Charges from +1 to −1 were calculated, in a supercell of 48 atoms whose images lie 11.7 Å apart. There, at one mean-value k-point, away from Γ, VASP relaxed 16 defect structures with PBEsol, and then, with r²SCAN+rVV10, the best at each charge that the defect held. A relaxation stops, often at its first step in the second functional, once it is predicted to gain under 4 meV more in the first or 8 meV in the second, and that gain is counted. One that runs out of steps may have up to 50 meV left. The size correction (after Kumagai and Oba) uses a static permittivity of 4.3 to 9.2 by axis.", "N₂ is taken as no richer than at 1000 K and 1 bar, and all else is at 0 K.", "The remaining notes are on the crystal's structure and ground state.", "A real form can lie above another if it is made at high pressure or temperature. DFT can also misrank two forms, as r²SCAN puts rutile above anatase, and hcp Co above bcc.", "The gap in r²SCAN+rVV10 is typically 20 to 30% too narrow, by our tests."], "caution": "Some of these results are doubtful; see the notes after them.", "structure": {"cell": {"a": 5.999, "b": 9.57, "c": 5.849}, "sites": [["Si", "4a", 0, 0, 0.25], ["Se", "8j", 0.2146, 0.1244, 0]], "relaxed_in": "r²SCAN+rVV10", "starting_structure": "a measured one from the Crystallography Open Database"}, "values": {"host_band_gap_eV": 2.62, "stable_charges": [0, -1], "further_charges_may_be_stable": true, "transition_levels": [{"charges": "0/-1", "above_valence_band_eV": 1.04, "below_conduction_band_eV": 1.58, "kind": "hole localised at the defect"}], "formation_energy_with_fermi_level_at_valence_band_top_eV": {"+1": 2.7, "0": 2.58, "-1": 3.63}, "formation_energy_with_fermi_level_in_mid_gap_eV": 2.32, "growth_for_these_energies": {"favours_the_defect": "most", "chemical_potentials_from_elements_at_0_K_eV": {"N": -1.25, "Se": 0.0}, "in_equilibrium_with": ["elemental Se", "solid Si₃N₄ from the Materials Project"]}, "unpaired_electrons": {"0": 1, "-1": 0}, "capture_of_a_carrier": {"charge_before": 0, "captures": "electron", "zero_phonon_line_eV": 1.58, "relaxation_energy_eV": 0.76, "mean_phonon_energy_meV": 48, "huang_rhys_factor": null, "classical_barrier_to_nonradiative_capture_eV": 0.22, "emission_peak_if_radiative_eV": 0.82, "emission_width_at_300_K_eV": 0.53}}, "ground_state": {"method": "r²SCAN+rVV10", "program": "our DFT code", "energy_above_hull_meV_per_atom": 15, "magnetic_order": "none"}, "notes_on_the_results": {"notes": ["Aligned by the mean electrostatic potential, HSE06's valence-band top lies 0.34 eV below r²SCAN+rVV10's, and its conduction-band bottom 0.27 eV above r²SCAN+rVV10's, whose gap is 2.01 eV with the supercell's settings. Unless it is said below, a deep level stays put while those edges move, so its depth changes by that edge's shift.", "With r²SCAN+rVV10, VASP also relaxed the states that are stable or nearly so in a larger supercell, of 96 atoms whose images lie 15.1 Å apart, and corrected them likewise. That changed their energies by +0.18 eV at +1, +0.02 eV at 0 with the hole trapped and −0.05 eV at −1. The results include those changes, while the structures, the relaxation that follows a capture and any other state's energy are the first cell's. Counting from the valence-band top, the first cell alone gave (+1/0) unsettled at 0.04 eV; (0/−1) at 1.11 eV.", "At the level (0/−1) the hole is localised on and around one N (one with 2 Si neighbours). Its energy is taken from the orbital that it empties, in the distorted cell with that orbital filled, since r²SCAN would spread it out, and moves with the valence-band top from r²SCAN to HSE06. It isn't known whether the defect can turn positive, since no starting structure put a second hole into the first one's distortion.", "At a charge of −1, it has 2 Si at 1.68 Å, where Se had 2 Si at 2.28 Å, and lies 0.7 Å off the site. At a charge of 0 the defect has the localised hole. 53% of its orbital is on one N, with 31% on one Se nearby. The N's 2 bonds to Si, of 1.68 Å, hardly change. The angle between those two bonds opens from 98° to 113°.", "At a charge of +1 it or the atoms near it can rearrange, but the best such structure that was found misses being stable by 0.12 eV where it comes nearest: it has 2 Si at 1.65 Å, where Se had 2 Si at 2.28 Å, and lies 1.3 Å off the site, and one Se atom has moved 0.9 Å towards the defect's site, and two Se have formed a bond of 2.56 Å.", "At a charge of 0 the defect can capture an electron from the conduction-band bottom, which frees 1.58 eV. The atoms then move, by 5.3 amu^½ Å in mass-weighted distance, and give 0.76 eV to phonons, so the emission peaks at 0.82 eV. Of that relaxation, 0.08 eV is the correction for the cell's size, mostly for the ions' polarisation beyond it. The motion and its forces are only those within the cell. By the forces that set off that motion, the phonons' mean energy is 48 meV, and so the Huang–Rhys factor is 16. That makes the band 0.45 eV wide at half its height in the cold, and 0.53 eV at 300 K. The two states' parabolas cross 0.22 eV up, which is the classical barrier to capture without light. Any error in HSE06's gap passes into these energies. Stiff modes rule the phonons' mean energy, and far softer ones the atoms' motion, so that Huang–Rhys factor can't be trusted. In our tests in GaN, this method's emission peaks were 0.15 to 0.9 eV too low.", "At a charge of +1 at least one starting structure didn't settle, or rearranged the whole cell, and is left out.", "Only the nearest neighbours are listed, so longer bonds may be left out. HSE06 often makes so wide a gap too narrow, by a few tenths of an eV or, in the widest, by over 2 eV, so levels may lie further from one edge or both than is given, and one just inside the true gap may be missed. The edges' error also passes into the formation energies of charged states, and of those with a shallow or localised carrier.", "The remaining notes are on the crystal's structure and ground state.", "The crystal lies 15 meV per atom above another structure of this formula, one built by analogy with a form of SiS₂, in space group P2_1/c, whose strongest bonds, judged by their lengths, form layers."]}, "run_times": {"this_property": ["Our DFT code, r²SCAN single point, 2 runs (6 atoms): 4 s (72 k-points) and 8 s (245 k-points) on 4 vCPUs (Intel Xeon 6975P-C).", "Our DFT code, r²SCAN single point with band energies, 3 runs (6 atoms): from 4 s (5×5×5 k-mesh, bands at 4 k-points) to 15 s (72 k-points, bands at 78 k-points) on 4 vCPUs, summing to 25 s.", "Our DFT code, HSE06 single point with band energies (6 atoms, 4×4×4 k-mesh, bands at 2 k-points): 30 s on 16 vCPUs (Intel Xeon).", "Our DFT code, r²SCAN DFPT Γ-point phonons, permittivity and Born charges with their ground state (6 atoms, 5×5×5 k-mesh, further k-points of its own for the field's response): 60 s on 4 vCPUs (Intel Xeon Platinum 8488C).", "pydefect, finite-size charge corrections, 25 runs: 2 to 3 s each on 4 vCPUs, summing to 56 s.", "Its runs, timed or not, include those on the perfect crystal, and any on an element, but not those behind its hull of competing phases."]}}